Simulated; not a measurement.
{"formula": "CaSnIrO6", "space_group": "P-31c", "property": "magnetic ground state among collinear orders", "method": {"name": "r²SCAN", "program": "dft", "known_error": "On insulators without a U in our tests, it told rightly whether a magnet has a net moment or is an antiferromagnet in 124 of 135, missed measured ordered moments by 0.4 μB on average, and gave an order to 9 of 22 that really have none. Its competing phases and elements may have used one too. Put on one zero, their energies agreed within 0.13 meV per atom in nine of ten, but about one magnetic run in fifty ended in another state."}, "notes": ["The moments are spins alone, and a site's is that within a sphere whose radius is about 0.4 of its atom's shortest bond. That holds only a third to three quarters of a 4d or 5d ion's spin.", "The values with spin–orbit coupling rest on a further run, with no atom moved and the spins started along c. All the others leave it out.", "The magnetic orders were compared without spin–orbit coupling, which is strong on Ir, and can change which is lowest."], "caution": "Some of these results are doubtful; see the notes after them.", "values": {"magnetic_order": "antiferromagnetic", "net_moment_μB_per_formula_unit": 0.0, "site_moments_μB": {"Ir": [1.1, -1.1], "O": [0.16, -0.16]}, "with_spin_orbit": {"sizes_of_spin_moments_μB": {"Ir": 1.04, "O": 0.16}}, "without_it_on_the_same_k_points": {"sizes_of_spin_moments_μB": {"Ir": 1.1, "O": 0.16}}, "list_of_orders": [{"order": "the ground state's order (spins opposed in 2/3 of the Ir–Ir pairs at 5.29 Å and 2/3 at 5.81 Å)", "energy_meV_per_magnetic_atom": -61}, {"order": "spins opposed in 2/3 of the Ir–Ir pairs at 5.29 Å and half at 5.81 Å", "energy_meV_per_magnetic_atom": -61}, {"order": "spins opposed in 2/3 of the Ir–Ir pairs at 5.29 Å and 1/3 at 5.81 Å", "energy_meV_per_magnetic_atom": -60}, {"order": "spins opposed in none of the Ir–Ir pairs at 5.29 Å and all at 5.81 Å", "energy_meV_per_magnetic_atom": -8.2}, {"order": "parallel spins", "energy_meV_per_magnetic_atom": 0}]}, "structure": {"cell": {"a": 5.291, "c": 9.866}, "sites": [["Ca", "2b", 0, 0, 0], ["Sn", "2c", "1/3", "2/3", 0.25], ["Ir", "2d", "2/3", "1/3", 0.25], ["O", "12i", 0.0196, 0.3752, 0.6412]], "relaxed_in": "r²SCAN", "starting_structure": "a calculated one from the Alexandria database"}, "ground_state": {"method": "r²SCAN", "program": "dft", "energy_above_hull_meV_per_atom": 42}, "notes_on_the_results": {"notes": ["By their coarse meshes of k-points, the list's energies can be several meV off.", "The magnetic order is undecided, since the states that were compared may fill their orbitals differently. The values are for the one that ends lowest. Spins are opposed in 2/3 of the Ir–Ir pairs at 5.29 Å and in 2/3 at 5.80 Å. The spins form alternating (110) layers, 2.6 Å apart.", "This is the lowest state found from seven collinear starts. The list's distances and energies, per Ir, are from rougher runs with fewer k-points, on the structure relaxed from parallel spins. With the two compared states relaxed and with the full k-points, this state lies 62 meV per Ir below parallel spins. The list leaves out further states, from −4.2 up.", "This order drops a symmetry axis through the Ir ions, whose partly filled d level can then take a filling of its orbitals that parallel spins may have missed. So its difference from parallel spins may not be a coupling of the spins, and the order is in doubt.", "Without a U, the gap in r²SCAN of a compound with moments on an open d shell can be several times too narrow."]}}